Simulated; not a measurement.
{"formula": "Zr5TaGe4", "space_group": "P4/m", "property": "Bader charges", "method": {"name": "r²SCAN, with Bader's analysis of the density", "program": "our DFT code", "known_error": "In our tests on over 100 crystals, our DFT code's and VASP's mean charges of an element differed by 0.01 e in the median, and by about 0.3 e at most, in perchlorates, where our DFT code's match a calculation with all the electrons."}, "notes": ["Sites are numbered by element in the order of the structure's list, and are given only where an element's atoms differ by 0.05 e or more.", "A Bader charge is not an oxidation state: in a salt it's usually smaller, and in an alloy it also counts how the atoms share the space.", "Our own script averages the atoms' charges, and gives any maximum of the density on a bond between two like atoms of a non-metal or metalloid to those atoms.", "Electrons between the atoms, as in an electride, count as an atom's unless the density has a maximum there.", "The values leave out spin–orbit coupling."], "values": {"mean_charges_e": {"Zr": 1.21, "Ta": 0.18, "Ge": -1.56}, "charges_of_unlike_sites_e": {"Zr1": 0.93, "Zr2": 1.29}, "mean_basin_volumes_Å3": {"Zr": 16.1, "Ta": 21.1, "Ge": 21.9}}, "structure": {"cell": {"a": 7.087, "c": 3.769}, "sites": [["Zr", "1a", 0, 0, 0], ["Zr", "4k", 0.1779, 0.3326, 0.5], ["Ta", "1c", 0.5, 0.5, 0], ["Ge", "4j", 0.1303, 0.6281, 0]], "relaxed_in": "r²SCAN", "starting_structure": "a calculated one, made by putting other elements into a structure from the Materials Project or the Crystallography Open Database and relaxing it with the learned potential PET-OMat"}, "ground_state": {"method": "r²SCAN", "program": "our DFT code", "energy_above_hull_meV_per_atom": 19, "magnetic_order": "none"}, "run_times": {"this_property": ["Our DFT code, r²SCAN single point with Bader charges (10 atoms, 450 k-points): 36 s on 4 vCPUs (AMD EPYC)."]}}